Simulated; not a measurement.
{"formula": "CsTlSbF5", "space_group": "Cmcm", "property": "refractive index and optical absorption", "method": {"name": "r²SCAN by independent particles, moved to HSE06's gap, without excitons, local fields, phonons or spin–orbit coupling", "program": "dft", "known_error": "In our tests on 54 crystals with direct gaps over 1.2 eV, it missed the refractive index measured below the gap by 3% on average, while Abbe numbers were about a quarter too high, and absorption near the edge was often only half the measured."}, "notes": ["If p, d or f levels of Tl and Sb form a band edge, spin–orbit coupling mixes them, which can shrink the spread between polarisations.", "The onsets share the error of HSE06's gap. In our tests on ten halides of Tl or Pb, HSE06 without spin–orbit coupling missed the measured gap by 0.3 eV on average, either way.", "In our tests on five halides of Tl or Pb, HSE06's gap with the coupling was 0.4 to 1.0 eV narrower than the measured one.", "The remaining notes are on the crystal's structure and ground state.", "Without spin–orbit coupling, the gap in r²SCAN of a halide of Tl or Pb is typically about 10% too narrow.", "With spin–orbit coupling a gap in r²SCAN is usually too narrow, so it needn't be nearer the real one than the gap without."], "caution": "Some of these results are doubtful; see the notes after them.", "structure": {"cell": {"a": 6.412, "b": 14.179, "c": 7.207}, "sites": [["Cs", "4c", 0, 0.0586, 0.25], ["Tl", "4c", 0, 0.7485, 0.25], ["Sb", "4c", 0, 0.4035, 0.25], ["F", "4c", 0, 0.2657, 0.25], ["F", "16h", 0.2333, 0.3765, 0.0552]], "relaxed_in": "r²SCAN", "starting_structure": "a calculated one, made by putting other elements into a structure from the Materials Project or the Crystallography Open Database and relaxing it with the learned potential PET-OMat"}, "values": {"refractive_index_at_long_wavelengths": 1.68, "electronic_permittivity": 2.82, "refractive_index_at_589_nm": 1.71, "refractive_index_at_589_nm_by_polarisation": {"along a": 1.73, "along b": 1.68, "along c": 1.71}, "birefringence_at_long_wavelengths": 0.043, "birefringence_at_589_nm": 0.044, "abbe_number": 36, "onset_of_direct_absorption_at_1_per_μm_eV": 5.36, "onset_above_band_gap_eV": 0.01, "onset_of_direct_absorption_at_10_per_μm_eV": 5.79, "direct_absorption_at_589_nm_per_μm": 0, "efficiency_of_an_ideal_solar_cell_0.5_μm_thick_by_direct_absorption_percent": 0.0}, "ground_state": {"method": "r²SCAN", "program": "dft", "energy_above_hull_meV_per_atom": 16, "magnetic_order": "none"}, "notes_on_the_results": {"notes": ["Every transition is moved up by 0.77 eV, which makes the least direct gap 5.36 eV, as in HSE06. That is also its band gap.", "The transition across r²SCAN's least direct gap, at Γ, is allowed: its Kane energy 2|p|²/m is 2.05 eV, as a mean over polarisations (0.00 along a, 6.2 along b and 0.00 along c).", "Some polarisation reaches 1 per μm at 5.36 eV, and at 5.84 eV all of them do, a spread of 0.48 eV. By axis, it is first reached at 5.84 eV along a, 5.36 eV along b and 5.61 eV along c.", "Up to 12 eV, the mean ε₂, smoothed by 0.1 eV, has peaks of 2.5 at 6.1 eV, 3.5 at 7.2 eV, 3.1 at 9.0 eV and 2.0 at 10.6 eV.", "Spin–orbit coupling, which is left out, narrows the least direct gap by 0.18 eV, and may move the onsets by as much."]}, "run_times": {"this_property": ["HSE06 single point with band energies (16 atoms, 3×3×3 k-mesh, bands at 6 k-points): 46 s on 16 vCPUs (Intel Xeon).", "r²SCAN single point with independent-particle optics (16 atoms, 48 k-points, 135 bands, k·p interpolation between the k-points): 29 s on 4 vCPUs (AMD EPYC).", "r²SCAN single point with independent-particle optics (16 atoms, 48 k-points, 1 k-point for the optics, 37 empty bands): 13 s on 4 vCPUs (AMD EPYC).", "Together these used 15 vCPU-minutes."]}}